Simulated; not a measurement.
{"formula": "V3S", "space_group": "I-42m", "property": "surface energy and work function", "of": {"face": "(1 1 0)", "termination": "V, with 2 V at 0.28 Å beneath it as cut"}, "method": {"name": "r²SCAN on a slab", "program": "dft", "known_error": "In our r²SCAN tests, work functions were 0.2 eV too low on average and up to 0.7 (37 faces of 16 crystals), and five elements' mean surface energies within 21% of measurement; compounds' are untested."}, "notes": ["The surface stress is rough: in our test on one face of a metal, it went from 0.8 to 1.9 N/m with the mesh and the thickness.", "The cut breaks 46.6 V–V (2.62 to 3.07 Å) and 13.3 V–S (2.40 Å) bonds per nm², for the two new faces together.", "The slab is bare and stoichiometric. A learned potential (PET-OMat) chose its cut and starting positions, from which r²SCAN relaxed it, with its middle held. A reconstruction may have been missed, and no other thickness was tried.", "The remaining notes are on the crystal's structure and ground state.", "A real form can lie above another if it is made at high pressure or temperature. DFT can also misrank two forms, as r²SCAN puts rutile above anatase, and hcp Co above bcc."], "values": {"surface_energy_J_per_m2": 1.75, "work_function_eV": 3.49, "tensile_surface_stress_averaged_over_directions_N_per_m": -0.9, "outer_atoms_move_out_from_slab_middle_A": {"V": -0.39}}, "structure": {"cell": {"a": 9.399, "c": 4.523}, "sites": [["V", "8f", 0.3578, 0, 0], ["V", "8i", 0.0914, 0.0914, 0.2381], ["V", "8i", 0.2001, 0.2001, 0.7403], ["S", "8g", 0.2882, 0, 0.5]], "relaxed_in": "r²SCAN", "starting_structure": "a measured one from the Crystallography Open Database", "slab": {"atoms": 32, "thickness_A": 13.3, "surface_cell": {"a": 4.52, "b": 7.02, "gamma": 71.2}}}, "ground_state": {"method": "r²SCAN", "program": "dft", "energy_above_hull_meV_per_atom": 43, "magnetic_order": "none"}, "notes_on_the_results": {"notes": ["The remaining notes are on the crystal's structure and ground state.", "Another structure of this formula, one from the Materials Project in space group P4_2/nbc, lies 12 meV per atom below the crystal."]}, "run_times": {"this_property": ["The learned potential PET-OMat, first guess at the structure, which DFT may not use (16 atoms): 14 s on 4 vCPUs (AMD EPYC).", "The learned potential PET-OMat, screening and relaxations of candidate slabs, 3 runs (at most 112 atoms): from 3.5 min (1 face) to 7.2 min (13 faces) on 16 vCPUs (AMD EPYC), summing to 15 min.", "r²SCAN relaxation in a fixed cell, 5 runs (cell with vacuum): from 83 s (32 atoms, 64 k-points, 6 steps) to 12 min (96 atoms, 16 k-points, 12 steps) on 16 vCPUs (AMD EPYC), summing to 33 min.", "r²SCAN single point, 10 runs: from 56 s (16 atoms, 1,024 k-points) to 4.3 min (96 atoms, 36 k-points, cell with vacuum) on 16 vCPUs (AMD EPYC), summing to 20 min.", "Together these used 18 vCPU-hours.", "These runs were for 5 cuts of its faces together."]}}